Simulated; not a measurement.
{"formula": "Ni4Rh2Pt3", "space_group": "C2/m", "property": "electric field gradients and quadrupole couplings", "method": {"name": "r²SCAN", "program": "our DFT code", "known_error": "These runs use our DFT code's usual PAW data, as the ground state did."}, "notes": ["The gradients are for atoms at rest. Vzz is the tensor's principal value of largest size. A coupling is the size of eQVzz/h, for the isotope's tabulated quadrupole moment Q (Stone, IAEA, INDC(NDS)-0833, 2021). A site's number counts its element's sites in the structure's order.", "Spin–orbit coupling is left out, which can move the gradients at and beside Pt. In our tests it moved some heavy elements' by next to nothing, and Bi's in Bi₂Se₃ by over half.", "The gradients are those of the magnetic state, whose order, uneven filling of the orbitals or slight distortion can give a site a gradient or an asymmetry that the structure's symmetry forbids. Where it makes a site's atoms differ, the largest is given. An NQR line leaves out the hyperfine field of that order, which would split it.", "The remaining notes are on the crystal's structure and ground state.", "The magnetic orders were compared without spin–orbit coupling, which is strong on Rh, and can change which is lowest.", "r²SCAN can give a metal moments that are too large, or that the real one lacks, and can choose the wrong order."], "caution": "Some of these results are doubtful; see the notes after them.", "structure": {"cell": {"a": 11.281, "b": 3.725, "c": 5.909, "beta": 108.09}, "sites": [["Ni", "4i", 0.2219, 0, 0.3332], ["Ni", "4i", 0.4418, 0, 0.6682], ["Rh", "4i", 0.3318, 0, 0.9966], ["Pt", "2a", 0, 0, 0], ["Pt", "4i", 0.1145, 0, 0.6545]], "relaxed_in": "r²SCAN", "starting_structure": "a calculated one from the Alexandria database"}, "values": {"sites": {"Ni1": {"Vzz_1e21_V_per_m2": -1.58, "asymmetry": 0.89, "isotope": "61Ni", "quadrupole_coupling_size_MHz": 6.19, "highest_NQR_line_MHz": 3.48}, "Ni2": {"Vzz_1e21_V_per_m2": -0.91, "asymmetry": 0.42, "isotope": "61Ni", "quadrupole_coupling_size_MHz": 3.55, "highest_NQR_line_MHz": 1.83}, "Rh": {"Vzz_1e21_V_per_m2": -0.62, "asymmetry": 0.61}, "Pt1": {"Vzz_1e21_V_per_m2": 2.55, "asymmetry": 0.62, "Vzz_axis": "at 46° to its shortest bond (to Ni)"}, "Pt2": {"Vzz_1e21_V_per_m2": 5.01, "asymmetry": 0.88, "Vzz_axis": "along b"}}}, "ground_state": {"method": "r²SCAN", "program": "our DFT code", "energy_above_hull_meV_per_atom": 35, "magnetic_order": "ferromagnetic"}, "notes_on_the_results": {"notes": ["By Löwdin's projections in our DFT code, Pt1's d orbitals hold 8.98 electrons, and dxy + dx²−y² − (dxz + dyz)/2 − dz² is −0.07, with z along the axis of Vzz; Pt2's d orbitals hold 8.99 electrons, and dxy + dx²−y² − (dxz + dyz)/2 − dz² is −0.04, with z along the axis of Vzz. These counts move charge from anions to cations, so they compare only between sites with like neighbours, and to about 0.03 electron. A positive imbalance makes Vzz more positive, but uneven p orbitals, which aren't counted, often outweigh it.", "The gradient at Pt1 and Pt2 is what is left of large parts that cancel.", "The gradient at Ni1 and Ni2 is less sure than the known error says. In our repeats of gradients over 0.3 × 10²¹ V/m² that passed our other checks, our DFT code's and VASP's sizes differed by over a quarter at 17 of 48 sites of Ni, against 4% of the sites of most other elements.", "At Ni1, Ni2 and Rh, a coarser mesh of k-points may change the gradient by up to a quarter, or by 0.04 × 10²¹ V/m² where it is small.", "We haven't compared a gradient at Pt1 and Pt2 with measurement, so the known error doesn't cover it.", "Where the asymmetry is near 1, Vzz's sign and axis say little."]}, "run_times": {"this_property": ["Our DFT code, r²SCAN single point with electric field gradients (9 atoms, 3,675 k-points, spin-polarised): 2.1 min on 16 vCPUs (Intel Xeon).", "Our DFT code, r²SCAN single point with electric field gradients on a coarser k-mesh as a check (9 atoms, 1,620 k-points, spin-polarised): 1.7 min on 16 vCPUs (Intel Xeon).", "Our DFT code, r²SCAN single point (9 atoms, 784 k-points, spin-polarised): 95 s on 16 vCPUs (Intel Xeon).", "Together these used 86 vCPU-minutes."]}}